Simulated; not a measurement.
{"formula": "HfZrMnRh", "space_group": "F-43m", "property": "orbital make-up of the electronic states", "method": {"name": "r²SCAN, with Löwdin's projections of the states", "program": "our DFT code", "known_error": "In our tests on 61 crystals, our DFT code and VASP agreed within 0.05 eV on a centre and 1 point on a share nine times in ten, but another choice of orbitals often changes a share by 10 to 60% of itself, and typically moves a centre by 0.1 eV, or by 0.3 for an early metal's d and 0.7 for a metal's p."}, "notes": ["Our DFT code projects the states on free atoms' orbitals, made orthogonal by Löwdin's method, and our own script averages over energy, so counts and shares are approximate.", "A shell's centre is the mean energy of the middle 80% of its filled states, over all its element's atoms, and its marks are the means around their 10% and 90% points. Its count includes its share of the bonds, so a formally empty shell has one too.", "Energies are from the Fermi level, and states are counted down to −12 eV, or −17 for Hf 5d and Zr 4d. A shell may have gaps between its marks, so its centre is a mean and needn't be a level. Weight in a distant band can pull a mark far out, and the centre too.", "Densities of states are of both spins, and are converged to about 5%, except beside narrow peaks and in dips. Those at the Fermi level are averaged over about 0.1 eV, so beside a steep edge they take in its tail.", "The rest of the states lies in shells that aren't named, such as most elements' outer s, or in no orbital, as between the atoms. Most metals' empty p shells aren't projected on, so their neighbours' counts and shares take in part of that weight.", "These states are calculated without spin–orbit coupling, which would split Hf 5d."], "values": {"filled_shells": {"Hf 5d": {"electrons_per_atom": 3.0, "centre_eV": -2.65, "lower_mark_eV": -4.5, "upper_mark_eV": -1.0}, "Zr 4d": {"electrons_per_atom": 3.0, "centre_eV": -2.66, "lower_mark_eV": -4.7, "upper_mark_eV": -1.0}, "Mn 3d": {"electrons_per_atom": 6.0, "centre_eV": -1.33, "lower_mark_eV": -2.8, "upper_mark_eV": -0.9}, "Rh 4d": {"electrons_per_atom": 8.2, "centre_eV": -3.67, "lower_mark_eV": -4.6, "upper_mark_eV": -2.0}}, "states_at_the_fermi_level_per_eV_per_atom": 0.3, "mean_states_per_eV_per_atom_in_ranges_from_the_fermi_level": {"−1.5 to 0 eV": 1.24, "−0.3 to 0 eV": 0.19, "0 to 0.3 eV": 0.61, "0 to 1.5 eV": 0.99}, "shares_at_the_fermi_level_percent": {"Rh 4d": 28, "Mn 3d": 22, "Zr 4d": 19, "Hf 5d": 16, "the rest": 16}, "states_at_the_fermi_level_per_eV_per_atom_of_its_element": {"Hf 5d": 0.2, "Zr 4d": 0.23, "Mn 3d": 0.26, "Rh 4d": 0.34}}, "structure": {"cell": {"a": 6.428}, "sites": [["Hf", "4a", 0, 0, 0], ["Zr", "4b", 0.5, 0.5, 0.5], ["Mn", "4c", 0.25, 0.25, 0.25], ["Rh", "4d", 0.75, 0.75, 0.75]], "relaxed_in": "r²SCAN", "starting_structure": "a calculated one from the Alexandria database"}, "ground_state": {"method": "r²SCAN", "program": "our DFT code", "energy_above_hull_meV_per_atom": 113, "magnetic_order": "none"}, "notes_on_the_results": {"notes": ["Within 1.5 eV of the Fermi level the density of states, per eV and atom and averaged over about 0.1 eV, is highest (2.64) at −1.35 eV. It stays above half of that from −1.58 to −0.83 eV, which reaches beyond those 1.5 eV. Within 1.5 eV of the Fermi level it is lowest (0.19) at −0.25 eV."]}, "run_times": {"this_property": ["Our DFT code, r²SCAN single point with density of states (4 atoms, 10×10×10 k-mesh, 18×18×18 k-mesh for the density of states): 41 s on 4 vCPUs (Intel Xeon)."]}}